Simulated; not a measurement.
{"what": "The least recoil energy that knocks GeCl off a surface, as in sputtering and in the ion step of plasma atomic layer etching", "surface": "Ge(111), with one Cl on each top Ge atom", "kick": "It's given to the group GeCl, led by its Ge, along the outward normal. All its atoms get the same velocity, whereas a real collision usually hits one. Of a recoil of the Ge alone, only 67% would be the motion of the group as a whole, so its threshold could be quite different.", "series": "Other records change the material, its ending, the modifier, its coverage, the kicked atoms or the angle.", "method": "Born–Oppenheimer molecular dynamics in plane-wave PAW DFT, with r²SCAN in VASP, a cutoff of 400 eV and no dipole correction. It has a shifted 2×2 mesh, Gaussian smearing of 0.08 eV, whose free energy it follows, and the PAW files Cl, Ge and H.", "search": "The kicked atoms are given one common velocity, and the rest start still, at 0 K. Velocity Verlet moves them on VASP's forces, with no thermostat and a time step that keeps each move under about 0.1 Å. As bonds stretch, the electrons are solved again from spin-polarised starts, and a lower state is taken. A trial near the threshold then goes back to about where that state became the lower. The energy that it still gains is added to the outward motion of the kicked atoms and their ligands. A trial ends once the leading atom has turned back, or has come clear, with whatever it carries, by 2.5 Å more than the covalent radii's sum and at least 4 Å, or by 0.8 Å less once it's over the whole slab and pulled by under 0.2 eV/Å. One that does neither in 1.6 ps or 700 steps, or that nears the slab's next image, counts as not leaving. One that is clear counts as leaving if it has energy to spare. That is its kinetic energy along the normal, less the binding that remains and the numerical drift of the total energy, of which a hot molecule, or one with atoms that weren't kicked, is charged only its rise's share. The binding comes from the slab and the fragment calculated apart, each neutral and as it stands. Kicks are tried until one that takes it off and one that doesn't lie within 6%. That assumes that a stronger kick never does less, which can fail where the atom runs into others or can take them with it. Where that seemed likely, a weaker kick was tried too.", "limits": "This is one site and one direction, and counts only the first flight. What leaves is taken to be neutral, and the electrons stay in their lowest state that was found. Their total spin is free to change, which a real flight may be too quick for, and would then cost more. There are no vibrations, which would spread the threshold, and no spin–orbit coupling, which would lower it for a heavy open-shell atom. It isn't the ion energy at which sputtering begins, since an ion passes on only part of its energy, and that has to be turned outwards.", "check_against_measurements": "Three thresholds in r²SCAN were checked against electron-beam damage. A threshold's largest part is the energy to free an atom, which was checked by 24 elements' cohesive energies, without zero-point or spin–orbit terms. In r²SCAN those are a mean of 0.36 eV (6%) off, and the differences between elements 0.51 eV (25%), of which 94% have the right sign. The three thresholds meet the marks that were set beforehand, but those differences miss theirs, of 20%, so a comparison between elemental solids is rough. Ge's own cohesive energy is 3.89 eV, 0.8% over its sublimation enthalpy at 298 K (CODATA, 1989). Its bonds to other elements weren't checked.", "slab": "Cl₉Ge₅₄H₉, over 125 Å². The slab was cut from the bulk crystal, with 3 bilayers and an H-capped back. The lowest bilayer and its H are held. Its lattice is r²SCAN+rVV10's, from our DFT code. Its free atoms were relaxed in r²SCAN in VASP, to a largest force of 0.04 eV/Å.", "threshold_in_r²SCAN": {"eV": 5.78, "between_eV": [5.507, 5.81], "found": "where the spare energy vanishes, by interpolation", "the_Ge_leaves_just_above_it_as": "GeCl", "ratio_to_the_frozen_removal_energy": 1.22}, "the_kicked_atoms": {"about": "In r²SCAN, before the kick. Bonds are judged by distance, up to 1.25 times the covalent radii's sum, but none is counted between a compound's cations, and only one for an H on a non-metal. Bader's charges scatter by about 0.1 e between like atoms, and divide a bond between the host's own atoms unreliably.", "kicked_mass_Da": 108.1, "depth_of_the_Ge_under_the_highest_atom_Å": 2.16, "bonds_to_the_rest_Å": {"Ge–Ge": [2.44, 2.44, 2.44]}, "bonds_within_the_group_Å": {"Ge–Cl": [2.16]}, "Bader_charges_e": {"the_kicked_Ge": 0.49, "the_whole_group": 0.0, "mean_of_the_atoms_that_hold_it": {"Ge": 0.0}}, "the_slab's_gap_on_these_k_points_eV": 1.4}, "frozen_removal_energy": {"about": "The energy to take the kicked atoms far away with every atom frozen, theirs and the slab's, as single points on the r²SCAN structure. The slab and the free atoms are each neutral, and each the lowest that a few starting spins led to. The other methods start from r²SCAN's electronic states, and only rVV10 has long-range dispersion. Nothing relaxes, so it's more than a desorption energy.", "eV": {"r²SCAN": 4.76, "r²SCAN+rVV10": 5.05, "PBEsol": 4.59, "RPBE": 3.5, "HSE06": 4.82}, "the_methods": "agree that it costs energy", "spread_eV": 1.55, "spread_%_of_r²SCAN's": 32.6, "moments_in_r²SCAN_μB": {"free GeCl": 1, "the slab that is left": 0.0}, "note": "A level of the slab's is partly filled, by the smearing or at only some k-points, so its moment isn't an isolated vacancy's."}, "trials_in_r²SCAN": [{"kick_eV": 5.507, "outcome": "GeCl comes clear, but would fall back", "after_fs": 313, "steps_calculated": 76, "highest_rise_of_the_group's_centre_Å": 4.52, "kinetic_energy_along_the_normal_eV": 0.29, "binding_that_remains_eV": 0.42, "spare_eV": -0.21, "gained_by_changes_of_spin_state_eV": 0.02, "drift_of_the_total_energy_%_of_the_kick": 1.4}, {"kick_eV": 5.81, "outcome": "GeCl leaves", "after_fs": 284, "steps_calculated": 70, "highest_rise_of_the_group's_centre_Å": 4.74, "kinetic_energy_along_the_normal_eV": 0.59, "binding_that_remains_eV": 0.49, "spare_eV": 0.02, "gained_by_changes_of_spin_state_eV": 0.02, "drift_of_the_total_energy_%_of_the_kick": 1.3}, {"kick_eV": 6.13, "outcome": "GeCl leaves", "after_fs": 249, "steps_calculated": 63, "highest_rise_of_the_group's_centre_Å": 4.71, "kinetic_energy_along_the_normal_eV": 0.97, "binding_that_remains_eV": 0.5, "spare_eV": 0.37, "gained_by_changes_of_spin_state_eV": 0.03, "drift_of_the_total_energy_%_of_the_kick": 1.5}, {"kick_eV": 6.958, "outcome": "GeCl leaves", "after_fs": 214, "steps_calculated": 60, "highest_rise_of_the_group's_centre_Å": 4.92, "kinetic_energy_along_the_normal_eV": 1.79, "binding_that_remains_eV": 0.5, "spare_eV": 1.26, "gained_by_changes_of_spin_state_eV": 0.01, "drift_of_the_total_energy_%_of_the_kick": 0.6}], "the_slowest_flight_that_left": {"about": "In r²SCAN, after the kick of 5.81 eV. The rise, the kinetic energy and the pull are along the normal, for the centre of mass of the kicked atoms with any ligands that hung on them, less any that have broken away. Their moment is that within the PAW spheres, which hold only part of it.", "columns": ["fs", "rise_Å", "kinetic_energy_eV", "the_cell's_potential_energy_eV", "pull_back_eV_per_Å", "moment_μB"], "rows": [[16.56, 0.52, 5.13, 0.67, 2.49, 0.0], [34.95, 1.04, 3.57, 2.03, 3.27, 0.0], [56.76, 1.53, 2.37, 2.99, 1.59, 0.17], [82.99, 2.03, 1.85, 3.28, 0.72, 0.09], [114.25, 2.57, 1.5, 3.53, 0.57, 0.0], [145.51, 3.06, 1.22, 4.16, 0.57, 0.0], [181.24, 3.55, 0.97, 4.68, 0.43, 0.13], [221.42, 4.05, 0.77, 4.48, 0.35, 0.21], [261.61, 4.5, 0.64, 4.38, 0.25, 0.25]], "hardest_pull_eV_per_Å": 3.27, "at_a_rise_of_Å": 1.04, "as_GeCl_comes_clear": {"angle_from_the_normal_deg": 6, "kinetic_energy_of_its_sideways_motion_eV": 0.01, "kinetic_energy_of_its_rotation_and_vibration_eV": 0.03, "kinetic_energy_of_the_slab_eV": 0.93, "largest_move_of_an_atom_of_the_slab_Å": 0.33}}, "tests_of_the_method": {"The frozen removal energy in r²SCAN on a Γ-centred 3×3 mesh": {"eV": 4.71, "difference_eV": -0.05, "difference_%": -1.0}}, "structure": {"about": "In Å, with atoms counted from 0.", "cell": [[12.0, 0.0, 0.0], [-6.0, 10.392, 0.0], [0.0, 0.0, 25.0]], "symbols": ["Ge", "Ge", "Ge", "Ge", "Ge", "Ge", "Ge", "Ge", "Ge", "Ge", "Ge", "Ge", "Ge", "Ge", "Ge", "Ge", "Ge", "Ge", "Ge", "Ge", "Ge", "Ge", "Ge", "Ge", "Ge", "Ge", "Ge", "Ge", "Ge", "Ge", "Ge", "Ge", "Ge", "Ge", "Ge", "Ge", "Ge", "Ge", "Ge", "Ge", "Ge", "Ge", "Ge", "Ge", "Ge", "Ge", "Ge", "Ge", "Ge", "Ge", "Ge", "Ge", "Ge", "Ge", "H", "H", "H", "H", "H", "H", "H", "H", "H", "Cl", "Cl", "Cl", "Cl", "Cl", "Cl", "Cl", "Cl", "Cl"], "positions": [[4.0, 0.0, 3.541], [2.0, 3.464, 3.541], [0.0, 6.928, 3.541], [8.0, 0.0, 3.541], [6.0, 3.464, 3.541], [4.0, 6.928, 3.541], [0.0, 0.0, 3.541], [-2.0, 3.464, 3.541], [-4.0, 6.928, 3.541], [0.0, 9.237, 4.358], [4.0, 2.309, 4.358], [2.0, 5.773, 4.358], [4.0, 9.237, 4.358], [8.0, 2.309, 4.358], [6.0, 5.773, 4.358], [-4.0, 9.237, 4.358], [0.0, 2.309, 4.358], [-2.0, 5.773, 4.358], [0.003, 9.236, 6.793], [4.003, 2.308, 6.793], [2.003, 5.772, 6.794], [4.002, 9.236, 6.794], [8.003, 2.308, 6.793], [6.003, 5.772, 6.794], [-3.997, 9.236, 6.794], [0.003, 2.308, 6.793], [-1.997, 5.772, 6.794], [2.004, 8.08, 7.614], [6.004, 1.152, 7.613], [4.004, 4.616, 7.613], [6.004, 8.081, 7.613], [10.004, 1.152, 7.613], [8.004, 4.616, 7.613], [-1.996, 8.08, 7.613], [2.005, 1.152, 7.614], [0.004, 4.616, 7.613], [2.005, 8.08, 10.063], [6.005, 1.152, 10.063], [4.005, 4.616, 10.063], [6.005, 8.079, 10.063], [10.005, 1.151, 10.063], [8.006, 4.616, 10.063], [-1.994, 8.08, 10.063], [2.005, 1.152, 10.063], [0.005, 4.616, 10.063], [4.006, 6.924, 10.838], [2.006, 10.388, 10.838], [6.007, 3.461, 10.838], [-3.993, 6.925, 10.838], [-5.993, 10.388, 10.838], [-1.993, 3.46, 10.838], [0.006, 6.924, 10.838], [-1.993, 10.389, 10.838], [2.006, 3.46, 10.838], [4.0, 0.0, 2.0], [2.0, 3.464, 2.0], [0.0, 6.928, 2.0], [8.0, 0.0, 2.0], [6.0, 3.464, 2.0], [4.0, 6.928, 2.0], [0.0, 0.0, 2.0], [-2.0, 3.464, 2.0], [-4.0, 6.928, 2.0], [4.012, 6.922, 13.0], [2.011, 10.387, 13.0], [6.011, 3.457, 13.0], [-3.989, 6.922, 13.0], [-5.989, 10.386, 13.0], [-1.989, 3.458, 13.0], [0.011, 6.922, 13.0], [-1.988, 10.386, 13.0], [2.011, 3.457, 13.0]], "held_atoms": [0, 1, 2, 3, 4, 5, 6, 7, 8, 9, 10, 11, 12, 13, 14, 15, 16, 17, 54, 55, 56, 57, 58, 59, 60, 61, 62], "kicked_atoms": [45, 63], "direction_of_the_kick": [0, 0, 1], "moves_of_over_0.2_Å_by_the_end_of_the_trial_at_5.81_eV": {"Ge 36": [0.28, -0.16, 0.02], "Ge 38": [-0.01, 0.3, 0.04], "Ge 39": [-0.27, -0.14, 0.04], "Ge 45": [-0.24, 0.14, 4.76], "Cl 63": [0.04, -0.02, 4.69], "Cl 64": [0.15, -0.19, 0.1], "Cl 65": [-0.09, 0.2, 0.11], "Cl 66": [-0.21, -0.02, 0.1], "Cl 67": [-0.16, -0.19, 0.12], "Cl 69": [0.24, -0.04, 0.1], "Cl 71": [0.08, 0.23, 0.13]}}, "run_times": ["r²SCAN relaxation in VASP (72 atoms): 309 s on 32 vCPUs (Intel Xeon).", "single point in VASP (r²SCAN), 8 runs (70 to 72 atoms): 68 to 752 s each on 32 vCPUs (AMD EPYC, Intel Xeon).", "single points of a free atom or molecule in VASP, in several spin states (r²SCAN), 5 runs (2 atoms): 56 to 96 s each on 16 vCPUs (AMD EPYC, Intel Xeon).", "a leg of a r²SCAN trajectory in VASP, 10 runs (72 atoms): 2,165 to 5,556 s each on 32 vCPUs (AMD EPYC, Intel Xeon).", "single points in VASP (r²SCAN, r²SCAN+rVV10, PBEsol, RPBE), 2 runs (70 to 72 atoms): 256 to 347 s each on 32 vCPUs (AMD EPYC).", "single points of a free atom or molecule in VASP, in several spin states (r²SCAN, r²SCAN+rVV10, PBEsol, RPBE) (2 atoms): 88 s on 16 vCPUs (AMD EPYC).", "r²SCAN single point in VASP, with Bader's charges by critic2 (72 atoms): 153 s on 32 vCPUs (AMD EPYC).", "single points in VASP (r²SCAN, HSE06), 2 runs (70 to 72 atoms): 1,117 to 1,240 s each on 32 vCPUs (AMD EPYC).", "single points of a free atom or molecule in VASP, in several spin states (r²SCAN, HSE06) (2 atoms): 82 s on 16 vCPUs (Intel Xeon)."]}